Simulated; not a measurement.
{"formula": "Ti5P2", "space_group": "C2/c", "property": "Bader charges", "method": {"name": "r²SCAN, with Bader's analysis of the density", "program": "our DFT code", "known_error": "In our tests on over 100 crystals, our DFT code's and VASP's mean charges of an element differed by 0.01 e in the median, and by about 0.3 e at most, in perchlorates, where our DFT code's match a calculation with all the electrons."}, "notes": ["Sites are numbered by element in the order of the structure's list, and are given only where an element's atoms differ by 0.05 e or more.", "A Bader charge is not an oxidation state: in a salt it's usually smaller, and in an alloy it also counts how the atoms share the space.", "Our own script averages the atoms' charges, and gives any maximum of the density on a bond between two like atoms of a non-metal or metalloid to those atoms.", "Electrons between the atoms, as in an electride, count as an atom's unless the density has a maximum there."], "structure": {"cell": {"a": 13.046, "b": 5.035, "c": 6.563, "beta": 95.48}, "sites": [["Ti", "4e", 0, 0.1379, 0.25], ["Ti", "8f", 0.0919, 0.3621, 0.9287], ["Ti", "8f", 0.2254, 0.1001, 0.3073], ["P", "8f", 0.1071, 0.1762, 0.5765]], "relaxed_in": "r²SCAN", "starting_structure": "a calculated one from the Alexandria database"}, "values": {"mean_charges_e": {"Ti": 0.89, "P": -2.22}, "charges_of_unlike_sites_e": {"Ti1": 0.93, "Ti2": 0.99, "Ti3": 0.77}, "mean_basin_volumes_Å3": {"Ti": 12.9, "P": 21.5}}, "ground_state": {"method": "r²SCAN", "program": "our DFT code", "energy_above_hull_meV_per_atom": 94, "magnetic_order": "none"}, "run_times": {"this_property": ["Our DFT code, r²SCAN single point with Bader charges (14 atoms, 480 k-points): 17 s on 16 vCPUs (AMD EPYC)."]}}